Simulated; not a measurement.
{"formula": "Sc4ZrIn", "space_group": "Pmmm", "property": "magnetic ground state among collinear orders", "method": {"name": "r²SCAN", "program": "dft", "known_error": "On metals with no moment on V to Ni or in an f shell in our tests, it told rightly whether a magnet has a net moment or is an antiferromagnet in 4 of 7, gave moments to 7 of 18 that have no magnetic order, and made weak magnets' moments several times too large. Its competing phases and elements may have used any of our builds. Put on one zero, their energies agreed within 0.13 meV per atom in nine of ten, but about one magnetic run in fifty ended in another state."}, "notes": ["The moments are spins alone, and a site's is that within a sphere whose radius is about 0.4 of its atom's shortest bond.", "A label such as Sc1 counts that element's sites, in the structure's order.", "The polarisation is averaged over about 0.1 eV."], "caution": "Some of these results are doubtful; see the notes after them.", "values": {"magnetic_order": "ferrimagnetic", "kind_of_order_is_decided_in_this_method": true, "net_moment_μB_per_formula_unit": 0.99, "magnetisation_T": 0.081, "site_moments_μB": {"Sc1": 0.32, "Sc2": 0.14, "Zr": -0.25, "In": -0.03}, "spin_polarisation_at_fermi_level_percent": 33, "list_of_orders": [{"order": "the ground state's order (spins opposed in none of the Sc1–Sc1 pairs at 3.13 Å, all of the Sc1–Zr pairs at 3.27 Å and none of the Sc1–Sc1 pairs at 4.45 Å)", "energy_meV_per_magnetic_atom": 0}, {"order": "spins opposed in none of the Sc1–Sc1 pairs at 3.13 Å and all at 4.45 Å (0.2 μB on only half of the Sc and no moment on Zr)", "energy_meV_per_magnetic_atom": 7.7}, {"order": "spins opposed in all of the Sc1–Sc1 pairs at 3.13 Å, all of the Sc1–Zr pairs at 3.27 Å and none of the Sc1–Sc1 pairs at 4.45 Å", "energy_meV_per_magnetic_atom": 10.2}]}, "structure": {"cell": {"a": 3.296, "b": 4.446, "c": 9.68}, "sites": [["Sc", "2q", 0, 0, 0.3383], ["Sc", "2t", 0.5, 0.5, 0.1624], ["Zr", "1a", 0, 0, 0], ["In", "1h", 0.5, 0.5, 0.5]], "relaxed_in": "r²SCAN", "starting_structure": "a calculated one from the Alexandria database"}, "ground_state": {"method": "r²SCAN", "program": "dft", "energy_above_hull_meV_per_atom": 90}, "notes_on_the_results": {"notes": ["By their coarse meshes of k-points, the list's energies can be several meV off.", "Spins are parallel out to 3.13 Å, and opposed in all of the Sc1–Zr pairs at 3.27 Å and in none of the Sc1–Sc1 pairs at 3.30 Å. DFT often gives a metal weak moments that the real one lacks, so this one's may not be real.", "This is the lowest state found from 18 collinear starts. The list's distances and energies, per magnetic atom, are from rougher runs with fewer k-points, on the structure relaxed from parallel spins. Some spins of a parallel start turned over by themselves, so there is no relaxed parallel state to compare with. The list leaves out further states, from +13.7 up. The atoms that count as magnetic here are half of the Sc and all of the Zr."]}}